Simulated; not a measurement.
{"formula": "Sr3Ca4Bi4", "space_group": "Immm", "property": "magnetic ground state among collinear orders", "method": {"name": "r²SCAN+rVV10", "program": "dft", "known_error": "On metals with no moment on V to Ni or in an f shell in our tests, it told rightly whether a magnet has a net moment or is an antiferromagnet in 4 of 7, gave moments to 7 of 18 that have no magnetic order, and made weak magnets' moments several times too large. Its competing phases and elements may have used any of our builds. Put on one zero, their energies agreed within 0.13 meV per atom in nine of ten, but about one magnetic run in fifty ended in another state."}, "notes": ["The moments are spins alone, and a site's is that within a sphere whose radius is about 0.4 of its atom's shortest bond.", "A label such as Sr2 counts that element's sites, in the structure's order.", "The values with spin–orbit coupling rest on a further run, with no atom moved and the spins started along c. All the others leave it out.", "The polarisation is averaged over about 0.1 eV."], "caution": "Some of these results are doubtful; see the notes after them.", "structure": {"cell": {"a": 4.698, "b": 9.695, "c": 17.208}, "sites": [["Sr", "2a", 0, 0, 0], ["Sr", "4j", 0.5, 0, 0.3955], ["Ca", "8l", 0, 0.3023, 0.3254], ["Bi", "4h", 0, 0.2218, 0.5], ["Bi", "4i", 0, 0, 0.2354]], "relaxed_in": "r²SCAN+rVV10", "starting_structure": "a calculated one from the Alexandria database"}, "values": {"magnetic_order": "ferromagnetic", "kind_of_order_is_decided_in_this_method": false, "net_moment_μB_per_formula_unit": 1.99, "magnetisation_T": 0.059, "site_moments_μB": {"Sr2": 0.1, "Ca": 0.11}, "spin_polarisation_at_fermi_level_percent": 99, "with_spin_orbit": {"net_spin_moment_μB_per_formula_unit": 1.99}, "without_it_on_the_same_k_points": {"net_spin_moment_μB_per_formula_unit": 1.97}, "list_of_orders": [{"order": "parallel spins", "energy_meV_per_magnetic_atom": 0}, {"order": "no moments", "energy_meV_per_magnetic_atom": 64}]}, "ground_state": {"method": "r²SCAN+rVV10", "program": "dft", "energy_above_hull_meV_per_atom": 102}, "notes_on_the_results": {"notes": ["A rougher run with slight opposed spins ended close enough in energy to parallel spins that those may not be the lowest, so the kind of order isn't decided.", "By their coarse meshes of k-points, the list's energies can be several meV off.", "DFT often gives a metal weak moments that the real one lacks, so this one's may not be real.", "This is the lowest state found from seven collinear starts. The list's distances and energies, per magnetic atom, are from rougher runs with fewer k-points, on the structure relaxed from parallel spins. With the two compared states relaxed and with the full k-points, the best other state lies 62 meV per magnetic atom higher. One rougher run, whose opposed spins are slight within the atomic spheres, ended 4.3 meV per magnetic atom above parallel spins, and isn't counted among the other states. So parallel spins may lead by less or not at all. The atoms that count as magnetic here are 2/3 of the Sr and all of the Ca.", "The minority spin has a gap of 0.71 eV, with the Fermi level within 0.05 eV of its upper edge."]}}